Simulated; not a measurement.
{"formula": "TiInBi", "space_group": "Fddd", "property": "electric field gradients and quadrupole couplings", "method": {"name": "r²SCAN", "program": "dft", "known_error": "In our tests on 74 crystals, none a known magnet or with a U, 83 quadrupole couplings lay typically 10% from the measured ones, but small ones can be far off, and in four salts with nearly degenerate d orbitals Fe's Mössbauer splittings were mostly 1.6 to 3 times too large."}, "notes": ["The gradients are for atoms at rest. Vzz is the tensor's principal value of largest size. A coupling is the size of eQVzz/h, for the isotope's tabulated quadrupole moment Q (Stone, IAEA, INDC(NDS)-0833, 2021, and for Bi arXiv:2503.19488). The gradients are calculated with harder PAW data than usual, which can change the gradients at elements other than Bi by about a tenth.", "Spin–orbit coupling is left out, which can move the gradients at and beside In and Bi. In our tests it moved some heavy elements' by next to nothing, and Bi's in Bi₂Se₃ by over half.", "The gradients are those of the magnetic state, whose order, uneven filling of the orbitals or slight distortion can give a site a gradient or an asymmetry that the structure's symmetry forbids. Where it makes a site's atoms differ, the largest is given. An NQR line leaves out the hyperfine field of that order, which would split it."], "caution": "Some of these results are doubtful; see the notes after them.", "values": {"sites": {"Ti": {"Vzz_1e21_V_per_m2": -3.1, "asymmetry": 0.54, "isotope": "49Ti", "quadrupole_coupling_size_MHz": 18.5, "highest_NQR_line_MHz": 3.85}, "In": {"Vzz_1e21_V_per_m2": 28.7, "asymmetry": 0.89, "isotope": "115In", "quadrupole_coupling_size_MHz": 536, "highest_NQR_line_MHz": 83.3}, "Bi": {"Vzz_1e21_V_per_m2": -60.3, "asymmetry": 0.6, "Vzz_axis": "at 23° to its shortest bond (to Ti)", "isotope": "209Bi", "quadrupole_coupling_size_MHz": 616, "highest_NQR_line_MHz": 99.6}}}, "structure": {"origin_choice": 2, "cell": {"a": 5.839, "b": 10.066, "c": 19.449}, "sites": [["Ti", "16g", 0.125, 0.125, 0.2524], ["In", "16g", 0.125, 0.125, 0.5289], ["Bi", "16f", 0.125, 0.2925, 0.125]], "relaxed_in": "r²SCAN", "starting_structure": "a calculated one from the Alexandria database"}, "ground_state": {"method": "r²SCAN", "program": "dft", "energy_above_hull_meV_per_atom": 91, "magnetic_order": "antiferromagnetic", "kind_of_order_is_decided_in_this_method": false}, "notes_on_the_results": {"notes": ["By Löwdin's projections, Bi's p orbital along the axis of Vzz holds 1.24 electrons, and the two across it 1.02 each on average. These counts move charge from anions to cations, so they compare only between sites with like neighbours, and to about 0.03 electron. In our tests such counts followed large changes of a gradient, but not always those of about 10%.", "At Ti and In, a coarser mesh of k-points may change the gradient by up to a quarter, or by 0.04 × 10²¹ V/m² where it is small.", "Where the asymmetry is near 1, Vzz's sign and axis say little.", "The remaining notes are on the crystal's structure and ground state.", "The magnetic order is undecided, since the lowest states are too close to rank with confidence. DFT often gives a metal weak moments that the real one lacks, so this one's may not be real."]}, "run_times": {"this_property": ["r²SCAN single point with electric field gradients, 2 runs (12 atoms, spin-polarised, 800 eV cutoff): 2.1 min (300 k-points) and 11 min (768 k-points) on 16 vCPUs (AMD EPYC).", "r²SCAN single point (12 atoms, 300 k-points, spin-polarised): 76 s on 16 vCPUs (AMD EPYC).", "Together these used 3.8 vCPU-hours."]}}